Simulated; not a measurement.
{"formula": "C4H6CdO2S4", "space_group": "C2/c", "property": "band gap", "method": {"name": "HSE06, without phonons or spin–orbit coupling, but for the values that name the coupling", "program": "dft", "known_error": "In our tests on 150 semiconductors to which it gave 1 to 4 eV, HSE06 missed the measured gap by 0.3 eV on average, and was up to about 1 eV too narrow in ionic ones."}, "notes": ["HSE06's band edges were sought on its k-mesh, at points where the ground state's bands lie at or near their edges, and where its own levels pointed to a narrower gap. So a place that symmetry doesn't fix is usually taken from those bands, and is only rough.", "Coordinates of k are in the reciprocal axes of the conventional cell."], "values": {"band_gap_eV": 3.36, "gap_type": "indirect, but nearly direct", "valence_top_at": "near k = (1, 0.21, 0)", "conduction_bottom_at": "near k = (1, 0.14, 0)", "least_direct_gap_eV": 3.38, "least_direct_gap_at": "near k = (1, 0.16, 0)", "band_gap_with_spin_orbit_eV": 3.36}, "structure": {"cell": {"a": 18.886, "b": 3.946, "c": 12.402, "beta": 108}, "sites": [["Cd", "4c", 0.25, 0.25, 0], ["H", "8f", 0.0115, 0.1466, 0.8697], ["H", "8f", 0.0376, 0.4587, 0.1651], ["H", "8f", 0.0839, 0.1542, 0.72], ["C", "8f", 0.0422, 0.2722, 0.6486], ["C", "8f", 0.1263, 0.3636, 0.543], ["O", "8f", 0.0632, 0.23, 0.5471], ["S", "8f", 0.145, 0.288, 0.4173], ["S", "8f", 0.183, 0.4101, 0.1509]], "relaxed_in": "r²SCAN+rVV10", "starting_structure": "a measured one from the Crystallography Open Database"}, "ground_state": {"method": "r²SCAN+rVV10", "program": "dft", "energy_above_hull_meV_per_atom": 229, "band_gap_eV": 2.57, "magnetic_order": "none"}, "notes_on_the_results": {"notes": ["At their nearest, the two edges' k-points lie 0.11 Å⁻¹ apart.", "Spin–orbit coupling doesn't change the gap in r²SCAN on this structure, and so is taken not to change HSE06's."]}, "run_times": {"this_property": ["HSE06 single point with band energies (34 atoms, 24 k-points, bands at 6 k-points): 33 s on 16 vCPUs (AMD EPYC).", "r²SCAN single point (34 atoms, 24 k-points): 14 s on 4 vCPUs (AMD EPYC).", "r²SCAN single point (34 atoms, 120 k-points): 10 s on 16 vCPUs (AMD EPYC).", "r²SCAN single point with band energies, 3 runs (34 atoms, 24 k-points): from 8 s (bands at 16 k-points) to 14 s (bands at 64 k-points) on 16 vCPUs (AMD EPYC), summing to 30 s.", "r²SCAN+SOC single point with band energies (34 atoms, 24 k-points, with a search for the band edges over many further k-points): 22 s on 16 vCPUs (AMD EPYC).", "Together these used 26 vCPU-minutes.", "Of these, the runs added for a study of the band edges with spin–orbit coupling (methods run: r²SCAN, r²SCAN+SOC) used 17 vCPU-minutes.", "A calculation may also rest on runs that weren't added for it."]}}